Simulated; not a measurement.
{"formula": "LiMoO2(PO4)", "space_group": "Pbcn", "property": "refractive index and optical absorption", "method": {"name": "r²SCAN by independent particles, moved to HSE06's gap, without excitons, local fields, phonons or spin–orbit coupling", "program": "dft", "known_error": "In our tests on 54 crystals with direct gaps over 1.2 eV, it missed the refractive index measured below the gap by 3% on average, while Abbe numbers were about a quarter too high, and absorption near the edge was often only half the measured."}, "notes": ["The onsets share the error of HSE06's gap. In our tests on 35 oxides of early transition metals to which it gave over 4 eV, HSE06's gap was always wider than the measured one, mostly an edge of absorption, by 1.0 eV on average.", "The remaining notes are on the crystal's structure and ground state.", "The gap in r²SCAN is typically 20 to 30% too narrow, by our tests."], "values": {"refractive_index_at_long_wavelengths": 1.83, "electronic_permittivity": 3.36, "refractive_index_at_589_nm": 1.88, "refractive_index_at_589_nm_by_polarisation": {"along a": 1.81, "along b": 1.89, "along c": 1.94}, "birefringence_at_long_wavelengths": 0.126, "birefringence_at_589_nm": 0.133, "abbe_number": 25, "onset_of_direct_absorption_at_1_per_μm_eV": 4.32, "onset_above_band_gap_eV": 0.28, "onset_of_direct_absorption_at_10_per_μm_eV": 4.88, "direct_absorption_at_589_nm_per_μm": 0, "efficiency_of_an_ideal_solar_cell_0.5_μm_thick_by_direct_absorption_percent": 0.0}, "structure": {"cell": {"a": 12.244, "b": 8.873, "c": 8.836}, "sites": [["Li", "8d", 0.1697, 0.1182, 0.1682], ["Mo", "8d", 0.1215, 0.2489, 0.5302], ["P", "8d", 0.1429, 0.3679, 0.9046], ["O", "8d", 0.0238, 0.3103, 0.9166], ["O", "8d", 0.1007, 0.1956, 0.3475], ["O", "8d", 0.1201, 0.0795, 0.622], ["O", "8d", 0.1507, 0.4737, 0.4645], ["O", "8d", 0.18, 0.357, 0.7405], ["O", "8d", 0.2111, 0.2587, 0.0052]], "relaxed_in": "r²SCAN", "starting_structure": "a measured one from the Crystallography Open Database"}, "ground_state": {"method": "r²SCAN", "program": "dft", "energy_above_hull_meV_per_atom": 0, "magnetic_order": "none"}, "notes_on_the_results": {"notes": ["Every transition is moved up by 1.20 eV, which makes the least direct gap 4.04 eV, as in HSE06. That is also its band gap.", "The transition across r²SCAN's least direct gap, at Γ, is forbidden or nearly so: its Kane energy 2|p|²/m is under 0.01 eV. The first transition at that point whose mean Kane energy is 1 eV or more lies 1.30 eV higher.", "Some polarisation reaches 1 per μm at 4.16 eV, and at 4.45 eV all of them do, a spread of 0.29 eV. By axis, it is first reached at 4.32 eV along a, 4.45 eV along b and 4.16 eV along c. In between, the strongest absorption falls back to 1.3 per μm, at 4.34 eV.", "Up to 11 eV, the mean ε₂, smoothed by 0.1 eV, has peaks of 4.4 at 5.5 eV, 5.6 at 6.4 eV, 2.2 at 8.8 eV and 2.6 at 9.6 eV."]}, "run_times": {"this_property": ["HSE06 single point with band energies (72 atoms, 8 k-points, bands at 4 k-points): 1.7 min on 32 vCPUs (Intel Xeon).", "r²SCAN single point with independent-particle optics (72 atoms, 24 k-points, 12-point k-mesh for the optics, 480 bands, k·p interpolation between the k-points): 4.2 min on 16 vCPUs (Intel Xeon).", "r²SCAN single point with independent-particle optics (72 atoms, 24 k-points, 1 k-point for the optics, 150 empty bands): 77 s on 16 vCPUs (Intel Xeon).", "Together these used 2.4 vCPU-hours."]}}